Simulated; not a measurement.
{"formula": "ReB2", "space_group": "P6_3/mmc", "property": "relaxed structure and ground state", "method": {"name": "r²SCAN+D3", "program": "dft", "in_general": "The crystal is relaxed with density functional theory in a plane-wave PAW code, using r²SCAN+D3, with spin. That is r²SCAN, a meta-GGA functional, with the D3(BJ) correction for dispersion forces. DFT starts from a learned potential's guess (PET-MAD or PET-OMat) where that lies near the starting structure, and from the starting structure too where the guess goes far. A few collinear magnetic orders are tried wherever a moment survives, and the relaxation keeps the starting symmetry unless such an order lowers it. All this is at 0 K, for perfectly ordered crystals, without zero-point energy, spin–orbit coupling or a Hubbard U. D3 adds an attraction between pairs of atoms, whose strength goes by their elements and their numbers of neighbours. It is used with Becke–Johnson damping and without its three-body term. D4 has one, but its pair terms differ too, since they depend on charges and have other fitted numbers. In the binding between layers, chains or molecules, that difference outweighed the triples in about half of 38 crystals that we compared. For some elements the pairs' strength can change abruptly with the number of neighbours, which put steps of up to 75 meV per atom in the energies of their measured crystals as we scaled the cells. Such steps turned up with Cr, Mn, Fe, Co, Ni, Ge, Mo, Tc, Ru, Pd, In, Sn, W, Re, Tl and Pb, though seldom with some of them."}, "notes": ["The dispersion term of r²SCAN+D3 can change abruptly with an atom's number of neighbours. As we scaled measured crystals' cells, this put steps of up to 8 meV per atom in the energies of some with Re. We didn't check this crystal or its elements' references for such a step. One could make its cell and energy wrong."], "values": {"volume_Å3_per_atom": 8.99, "density_g_per_cm3": 12.8, "formation_energy_eV_per_atom": -0.471, "band_gap_eV": 0.0, "magnetic_order": "none"}, "structure": {"cell": {"a": 2.893, "c": 7.444}, "sites": [["Re", "2c", "1/3", "2/3", 0.25], ["B", "4f", "1/3", "2/3", 0.548]], "relaxed_in": "r²SCAN+D3", "starting_structure": "a measured one from the Crystallography Open Database", "before_relaxation": {"space_group": "P6_3/mmc", "cell": {"a": 2.9, "c": 7.478}, "sites": [["Re", "2c", "1/3", "2/3", 0.25], ["B", "4f", "1/3", "2/3", 0.548]]}}, "measured": ["Measured at an unlisted temperature: a = 2.900 Å and c = 7.478 Å (Acta Crystallographica, 1962; COD 2310090). The relaxed volume is 0.9% smaller. In the measured cell, the relaxed fractional coordinates put every atom within 0.01 Å of its measured place."], "notes_on_the_results": {"notes": ["Relaxed ReB₂: space group P6_3/mmc, 6 atoms in the primitive cell, 8.99 Å³ per atom, 12.80 g/cm³", "Neighbours: Re has 8 B (2 at 2.22 and 6 at 2.25 Å) and 6 Re at 2.89 Å. B has 3 B at 1.82 Å and 4 Re (1 at 2.22 and 3 at 2.25 Å).", "Formation energy: −0.471 eV per atom, from hcp Re (space group P6_3/mmc) and α-rhombohedral B (space group R-3m).", "Magnetism: no moments. No lower state came from starting with parallel spins.", "Band gap (r²SCAN+D3): none, so it is a metal. The density of states at the Fermi level, averaged over about 0.1 eV, is 0.20 per eV per atom."]}, "run_times": {"this_calculation": ["r²SCAN+D3 single point, 5 runs (6 atoms): from 4 s (720 k-points, light settings) to 14 s (720 k-points, spin-polarised, light settings) on 4 vCPUs (AMD EPYC), summing to 37 s.", "r²SCAN+D3 relaxation, 2 runs (6 atoms): 13 s (2,023 k-points, 5 steps) and 15 s (845 k-points, 6 steps) on 4 vCPUs.", "r²SCAN+D3 single point with band energies (6 atoms, 1,176 k-points, bands at 304 k-points): 5 s on 4 vCPUs (AMD EPYC).", "s-dftd3, D3 dispersion energies at several volumes (6 atoms): 2 s on 4 vCPUs (AMD EPYC).", "Together these used 4.8 vCPU-minutes."]}}